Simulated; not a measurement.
{"formula": "Ba2Ir3CuSb4", "space_group": "P-4m2", "property": "relaxed structure and formation energy", "method": {"name": "r²SCAN", "program": "our DFT code", "known_error": "On compounds other than oxides and halides in our tests, it missed measured formation enthalpies by 0.06 eV per atom and volumes by 1.6% on average. Its competing phases and elements may have used any of our builds. Put on one zero, their energies agreed within 0.13 meV per atom in nine of ten, but about one magnetic run in fifty ended in another state."}, "notes": ["A learned potential took the relaxation's first steps, and DFT finished it. No distortion of lower symmetry was looked for, except any that an order of spins or orbitals brings, so the crystal may be unstable against one.", "The values with spin–orbit coupling rest on a further run, with no atom moved. All the others leave it out. In our tests on six compounds, our DFT code and VASP differed by 0.01 eV per atom on average in the coupling's effect on the formation energy.", "The hull is built from a list of measured and predicted phases of these elements, in the same method. Most of those were relaxed by a learned potential and then loosely by DFT, which in a few left the potential's cell as it was.", "In our tests the cohesive energies of 22 transition metals missed by 0.4 eV per atom on average, and a compound carries its elements' errors in proportion.", "The states at the Fermi level are averaged over about 0.1 eV.", "A label such as Ir1 counts that element's sites, in the structure's order.", "The formation energy is relative to bcc Ba, fcc Ir, fcc Cu and rhombohedral Sb.", "Our list of phases has no other structure of this formula, so none was compared."], "structure": {"cell": {"a": 4.731, "c": 10.419}, "sites": [["Ba", "2g", 0, 0.5, 0.2463], ["Ir", "1a", 0, 0, 0], ["Ir", "2g", 0, 0.5, 0.6167], ["Cu", "1b", 0.5, 0.5, 0], ["Sb", "1c", 0.5, 0.5, 0.5], ["Sb", "1d", 0, 0, 0.5], ["Sb", "2g", 0, 0.5, 0.875]], "relaxed_in": "r²SCAN", "before_relaxation": {"source": "a calculated one from the Alexandria database", "space_group": "P-4m2", "cell": {"a": 4.744, "c": 10.581}, "sites": [["Ba", "2g", 0, 0.5, 0.2454], ["Ir", "1a", 0, 0, 0], ["Ir", "2g", 0, 0.5, 0.6181], ["Cu", "1b", 0.5, 0.5, 0], ["Sb", "1c", 0.5, 0.5, 0.5], ["Sb", "1d", 0, 0, 0.5], ["Sb", "2g", 0, 0.5, 0.8738]]}}, "values": {"formation_energy_eV_per_atom": -0.569, "energy_above_hull_meV_per_atom": 63, "cohesive_energy_eV_per_atom": 4.52, "band_gap_eV": 0.0, "states_at_fermi_level_per_eV_per_atom": 0.5, "unenhanced_sommerfeld_coefficient_mJ_per_K2_per_mol_of_atoms": 1.18, "density_g_per_cm3": 9.98, "volume_Å3_per_atom": 23.32, "magnetic_order": "none", "formation_energy_with_spin_orbit_eV_per_atom": -0.556, "band_gap_with_spin_orbit_eV": 0.0, "states_at_fermi_level_with_spin_orbit_per_eV_per_atom": 0.52, "dimensions_of_bonding": 3, "is_polar": false, "nearest_neighbours_Å": {"Ir–Sb": 2.66, "Cu–Sb": 2.7, "Ba–Ir": 3.49}, "neighbours": {"Ba": "7 Ir (2 at 3.49, 4 at 3.64 and 1 at 3.86 Å), 2 Cu at 3.49 Å and 9 Sb (4 at 3.55, 4 at 3.58 and 1 at 3.87 Å)", "Ir1": "4 Sb at 2.70 Å, 4 Cu at 3.35 Å and 4 Ba at 3.49 Å", "Ir2": "5 Sb (4 at 2.66 and 1 at 2.69 Å) and 5 Ba (4 at 3.64 and 1 at 3.86 Å)", "Cu": "4 Sb at 2.70 Å, 4 Ir at 3.35 Å and 4 Ba at 3.49 Å", "Sb1 and Sb2": "4 Ir at 2.66 Å, 4 Sb at 3.35 Å and 4 Ba at 3.55 Å", "Sb3": "3 Ir (1 at 2.69 and 2 at 2.70 Å), 2 Cu at 2.70 Å and 4 Ba at 3.58 Å [1 more Ba at 3.87 Å]"}, "lowest_mixture_of_other_formulas": [{"formula": "IrSb2", "space_group": "P2_1/c", "share_of_atoms": 0.33, "formation_energy_eV_per_atom": -0.434, "structure_is_from": "the Materials Project"}, {"formula": "BaCuSb", "space_group": "P6_3/mmc", "share_of_atoms": 0.3, "formation_energy_eV_per_atom": -0.841, "structure_is_from": "the Materials Project"}, {"formula": "Ir", "share_of_atoms": 0.19}, {"formula": "Ba5Sb4", "space_group": "Cmce", "share_of_atoms": 0.18, "formation_energy_eV_per_atom": -1.313, "structure_is_from": "the Materials Project"}], "energy_above_that_mixture_meV_per_atom": 63}, "notes_on_the_results": {"notes": ["No lower state came from starting with parallel or opposed spins."]}, "run_times": {"relaxation_and_ground_state": ["The learned potential PET-MAD, first guess at the structure, which DFT may not use (10 atoms): 13 s on 4 vCPUs (AMD EPYC).", "Our DFT code, r²SCAN single point, 6 runs (10 atoms): from 12 s (144 k-points, light settings) to 26 s (384 k-points) on 4 vCPUs (AMD EPYC), summing to 1.9 min.", "Our DFT code, r²SCAN single point, 3 runs (20 atoms, 72 k-points, spin-polarised, light settings): 20 to 29 s each on 16 vCPUs (AMD EPYC), summing to 70 s.", "Our DFT code, r²SCAN relaxation (10 atoms, 192 k-points, 5 steps): 16 s on 16 vCPUs (AMD EPYC).", "Our DFT code, r²SCAN single point with band energies (10 atoms, 196 k-points, bands at 121 k-points): 19 s on 16 vCPUs (AMD EPYC).", "Our DFT code, r²SCAN single point with density of states (10 atoms, 72 k-points, 576-point k-mesh for the density of states): 27 s on 4 vCPUs (AMD EPYC).", "Our DFT code, r²SCAN+SOC single point with density of states (10 atoms, 72 k-points, 576-point k-mesh for the density of states): 33 s on 16 vCPUs (AMD EPYC).", "Together these used 47 vCPU-minutes."]}}